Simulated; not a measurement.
{"formula": "KTbGeS4", "space_group": "P2_1", "property": "Seebeck coefficient against doping and temperature", "of": {"carriers": "electrons"}, "method": {"name": "Boltzmann equation at a constant relaxation time, on r²SCAN's bands with spin–orbit coupling and without rVV10", "program": "VASP 6.6.1 and BoltzTraP2 26.3.1", "known_error": "In our only tests with gaps over 1 eV in r²SCAN, on three oxides and TiCoSb, whose gaps reach 2.2 eV, it fell short of all 14 measured coefficients, typically by a third."}, "notes": ["The bands are VASP's, with its own PAW files, since our DFT code can't give spin–orbit coupling with the PAW files that we made to hold 4f in the core. So their gap without the coupling can differ from the ground state's.", "BoltzTraP2 interpolated the bands from 399 k-points that symmetry leaves distinct, and misses further points near the edges by about 1 meV.", "Each mass is that of one parabolic band with as many electrons and the same conductivity or Seebeck coefficient.", "While one sign of carrier conducts, the coefficient depends on how the relaxation time changes with energy, and not on its length. The second set of values has scattering in proportion to the density of states, which in doped crystals missed measurements by more, nearly always falling short, and sometimes had the wrong sign.", "The highest power factor is sought among the dopings of 10¹⁷ to 10²¹ per cm³ that give the coefficient the carriers' own sign, and leave the Fermi level within 0.5 eV of the gap.", "Doping only moves the Fermi level in the static crystal's bands, which is crude at 10²¹ per cm³. Phonon drag and polarons are left out, and whether the crystal can be so doped or so heated isn't calculated.", "The remaining notes are on the crystal's structure and ground state.", "Tb is calculated as trivalent, with its 4f electrons held in the core, so their moment and levels are left out. Its PAW file is pslibrary's, regenerated with an added f projector that was set by agreement with VASP.", "The gap in r²SCAN+rVV10 is usually too narrow, but the 4f levels that are left out, above all Pr's and Tb's, can really lie inside a wide gap, and make the real one narrower still."], "caution": "Some of these results are doubtful; see the notes after them.", "values": {"net_doping_per_cm3": [1e+18, 1e+19, 1e+20, 1e+21], "seebeck_coefficient_microvolt_per_K": {"300 K": [-601, -404, -215, -62], "600 K": [-682, -484, -288, -98], "900 K": [-718, -520, -322, -126]}, "seebeck_coefficient_with_scattering_by_density_of_states_microvolt_per_K": {"300 K": [-543, -346, -157, -77], "600 K": [-652, -454, -262, -107], "900 K": [-705, -507, -311, -127]}, "seebeck_coefficient_by_axis_microvolt_per_K": {"best conducting": {"300 K": [-616, -418, -230, -69], "600 K": [-694, -496, -299, -103], "900 K": [-725, -526, -328, -127]}, "second": {"300 K": [-550, -352, -154, 44], "600 K": [-605, -407, -207, -6], "900 K": [-651, -453, -255, -93]}, "third": {"300 K": [-556, -358, -166, 9], "600 K": [-625, -427, -230, -57], "900 K": [-697, -500, -306, -174]}}, "conductivity_over_relaxation_time_1e18_per_ohm_m_s": {"300 K": [0.022, 0.22, 2.1, 15], "600 K": [0.017, 0.17, 1.6, 14], "900 K": [0.015, 0.15, 1.4, 13]}, "conductivity_over_relaxation_time_by_axis_1e18_per_ohm_m_s": {"best conducting": {"300 K": [0.051, 0.51, 4.9, 42], "600 K": [0.044, 0.44, 4.3, 39], "900 K": [0.04, 0.4, 4.0, 36]}, "second": {"300 K": [0.014, 0.14, 1.2, 2.5], "600 K": [0.0064, 0.064, 0.57, 2.0], "900 K": [0.0039, 0.039, 0.36, 1.9]}, "third": {"300 K": [0.00072, 0.0071, 0.06, 0.18], "600 K": [0.00036, 0.0036, 0.033, 0.15], "900 K": [0.00025, 0.0025, 0.024, 0.17]}}, "fermi_level_above_the_conduction_band_bottom_eV": {"300 K": [-0.12, -0.06, 0.01, 0.12], "600 K": [-0.3, -0.18, -0.05, 0.11], "900 K": [-0.49, -0.31, -0.13, 0.1]}, "conductivity_mass_in_electron_masses": {"300 K": [1.3, 1.3, 1.4, 1.9], "600 K": [1.7, 1.7, 1.7, 2.1], "900 K": [1.9, 1.9, 1.9, 2.2]}, "seebeck_mass_in_electron_masses": {"300 K": [2.3, 2.3, 2.4, 2.1], "600 K": [2.2, 2.2, 2.1, 1.8], "900 K": [1.9, 1.9, 1.9, 1.6]}, "highest_power_factor_over_relaxation_time_1e10_W_per_m_K2_s": {"300 K": 11, "600 K": 18, "900 K": 23}, "doping_at_that_power_factor_per_cm3": {"300 K": 3e+20, "600 K": 4e+20, "900 K": 5e+20}, "seebeck_coefficient_at_that_power_factor_microvolt_per_K": {"300 K": -148, "600 K": -180, "900 K": -184}, "gap_of_these_bands_eV": 2.8}, "structure": {"cell": {"a": 6.466, "b": 6.64, "c": 8.518, "beta": 107.81}, "sites": [["K", "2a", 0.2389, 0, 0.4374], ["Tb", "2a", 0.2707, 0.0145, 0.9478], ["Ge", "2a", 0.2782, 0.4805, 0.1781], ["S", "2a", 0.0682, 0.4172, 0.9247], ["S", "2a", 0.0769, 0.478, 0.3415], ["S", "2a", 0.4714, 0.7413, 0.7767], ["S", "2a", 0.4854, 0.7517, 0.2067]], "relaxed_in": "r²SCAN+rVV10", "starting_structure": "a measured one from the Crystallography Open Database"}, "ground_state": {"method": "r²SCAN+rVV10", "program": "our DFT code", "energy_above_hull_meV_per_atom": 0, "magnetic_order_without_4f_moments": "none"}, "notes_on_the_results": {"notes": ["The bands have a gap of 2.80 eV, against a gap of 2.81 eV without spin–orbit coupling. The 4f electrons of Tb are held in the core. That leaves out their moments, which would scatter the carriers, and their levels, which may lie in the gap and trap them.", "Within 0.3 eV of their bottom, the conduction bands have minima at the zone-boundary point k = (0.5, 0, 0) (one valley) and at the zone-boundary point k = (0, 0, 0.5) (one valley, 0.07 eV higher). Here k is in the reciprocal axes of the conventional cell. Valleys with a barrier of under 15 meV between them count as one.", "The values without an axis are for grains of all orientations side by side. In so low a symmetry the axes are the conductivity's principal ones, which are found anew at each doping and temperature. It can conduct under 5% as well along the third as it does at best, so the coefficient there is of little use."]}, "run_times": {"this_property": ["VASP, r²SCAN single point (14 atoms, 18 k-points, light settings): 74 s on 4 vCPUs (AMD EPYC).", "VASP, r²SCAN single point (14 atoms, 60 k-points): 98 s on 16 vCPUs (AMD EPYC).", "VASP, r²SCAN single point with band energies (14 atoms, 30 k-points, bands at 96 k-points): 5.5 min on 16 vCPUs (AMD EPYC).", "VASP, r²SCAN+SOC single point with band energies, 3 runs (14 atoms, 30 k-points): from 27 min (bands at 39 k-points) to 2.0 h (bands at 260 k-points) on 16 vCPUs, summing to 3.4 h.", "BoltzTraP2, band interpolation and Boltzmann transport (14 atoms, 28 bands, 399 irreducible k-points): 7 s on 4 vCPUs (AMD EPYC).", "BoltzTraP2, band interpolation and search for valleys (14 atoms, 28 bands, 399 irreducible k-points): 4 s on 4 vCPUs (AMD EPYC).", "Together these used 56 vCPU-hours."]}}